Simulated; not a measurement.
{"formula": "Ti3SiC2", "space_group": "P6_3/mmc", "property": "formation and cohesive energy", "units": {"formation energy": "eV per atom", "cohesive energy": "eV per atom"}, "notes": ["The measured volume is a single paper's, mostly at room temperature, and other papers' can differ from it by 1 or 2%.", "These energies are for 0 K, without zero-point motion, and without spin–orbit coupling unless their method names it.", "The starting structure is a measured one from the Crystallography Open Database, with 12 atoms in the primitive cell.", "Each ground state has the lowest of a few collinear magnetic orders, which needn't be the real crystal's.", "A method without structure_from relaxed the crystal itself. Its time sums all of its runs on this crystal, with any search of magnetic orders. A method with structure_from starts from that ground state, whose runs its time leaves out, and so does one with relaxed_again_from, which then relaxes the crystal by its own method. Runs on elements and free atoms, which many crystals share, are mostly left out too. Machines differ, so like runs' times can differ severalfold. K-points are counted before symmetry."], "calculated": {"the local density approximation": [{"method": "LDA", "program": "our DFT code", "notes": ["Its PAW files were made for PBE, and in tests two programs' LDA formation energies typically differed by 0.01 eV per atom, and by 0.02 in oxides."], "values": {"formation energy": -0.934}, "volume_above_measured_percent": -3.5, "magnetic_order": "none", "vCPU_hours": 0.086, "longest_run": "Our DFT code, LDA relaxation (12 atoms, 432 k-points, 6 steps): 24 s on 4 vCPUs (AMD EPYC)"}], "GGAs": [{"method": "BLYP", "program": "our DFT code", "values": {"formation energy": -0.762}, "volume_above_measured_percent": 5.4, "magnetic_order": "none", "vCPU_hours": 0.094, "longest_run": "Our DFT code, BLYP relaxation (12 atoms, 432 k-points, 5 steps): 27 s on 4 vCPUs (Intel Xeon)"}, {"method": "PBE", "program": "our DFT code", "values": {"formation energy": -0.839}, "volume_above_measured_percent": 1.6, "magnetic_order": "none", "vCPU_hours": 0.092, "longest_run": "Our DFT code, PBE relaxation (12 atoms, 432 k-points, 5 steps): 30 s on 4 vCPUs (AMD EPYC)"}, {"method": "PBEsol", "program": "our DFT code", "values": {"formation energy": -0.916}, "volume_above_measured_percent": -1.3, "magnetic_order": "none", "vCPU_hours": 0.093, "longest_run": "Our DFT code, PBEsol relaxation (12 atoms, 432 k-points, 6 steps): 25 s on 4 vCPUs (AMD EPYC)"}, {"method": "revPBE", "program": "our DFT code", "values": {"formation energy": -0.805}, "volume_above_measured_percent": 3.0, "magnetic_order": "none", "vCPU_hours": 0.087, "longest_run": "Our DFT code, revPBE relaxation (12 atoms, 432 k-points, 6 steps): 25 s on 4 vCPUs (AMD EPYC)"}, {"method": "RPBE", "program": "our DFT code", "values": {"formation energy": -0.793}, "volume_above_measured_percent": 3.5, "magnetic_order": "none", "vCPU_hours": 0.097, "longest_run": "Our DFT code, RPBE relaxation (12 atoms, 432 k-points, 6 steps): 25 s on 4 vCPUs (AMD EPYC)"}], "GGAs with dispersion forces": [{"method": "BEEF-vdW", "program": "VASP 6.6.1", "values": {"formation energy": -0.811}, "volume_above_measured_percent": 1.3, "magnetic_order": "none"}, {"method": "optB86b-vdW", "program": "VASP 6.6.1", "values": {"formation energy": -0.916}, "volume_above_measured_percent": 0.4, "magnetic_order": "none"}, {"method": "optB88-vdW", "program": "VASP 6.6.1", "values": {"formation energy": -0.894}, "volume_above_measured_percent": 1.7, "magnetic_order": "none"}, {"method": "PBE+D3", "program": "our DFT code", "values": {"formation energy": -0.899}, "volume_above_measured_percent": -1.9, "magnetic_order": "none", "vCPU_hours": 0.094, "longest_run": "Our DFT code, PBE+D3 relaxation (12 atoms, 432 k-points, 6 steps): 33 s on 4 vCPUs (Intel Xeon)"}, {"method": "rev-vdW-DF2", "program": "VASP 6.6.1", "values": {"formation energy": -0.907}, "volume_above_measured_percent": 0.4, "magnetic_order": "none"}, {"method": "revPBE+D3", "program": "our DFT code", "values": {"formation energy": -0.935}, "volume_above_measured_percent": -3.7, "magnetic_order": "none", "vCPU_hours": 0.11, "longest_run": "Our DFT code, revPBE+D3 relaxation (12 atoms, 432 k-points, 7 steps): 41 s on 4 vCPUs (AMD EPYC)"}, {"method": "rVV10", "program": "VASP 6.6.1", "values": {"formation energy": -0.769}, "volume_above_measured_percent": 2.9, "magnetic_order": "none"}, {"method": "vdW-DF-cx", "program": "VASP 6.6.1", "values": {"formation energy": -0.944}, "volume_above_measured_percent": -0.4, "magnetic_order": "none"}, {"method": "vdW-DF2", "program": "VASP 6.6.1", "values": {"formation energy": -0.702}, "volume_above_measured_percent": 7.0, "magnetic_order": "none"}, {"method": "vdW-DF3-opt2", "program": "VASP 6.6.1", "values": {"formation energy": -0.913}, "volume_above_measured_percent": 0.1, "magnetic_order": "none"}], "meta-GGAs": [{"method": "LAK", "program": "VASP 6.6.1", "values": {"formation energy": -0.813}, "volume_above_measured_percent": 2.4, "magnetic_order": "none", "notes_on_the_results": {"notes": ["Its formation energy is from ω-Ti (space group P6/mmm, ferrimagnetic in LAK, unlike the real metal; LAK puts this form 16 meV per atom lower than hcp Ti), Si (space group Fd-3m) and graphite (space group P6_3/mmc)."]}}, {"method": "MS2", "program": "VASP 6.6.1", "values": {"formation energy": -0.868}, "volume_above_measured_percent": 0.4, "magnetic_order": "none"}, {"method": "OFR2", "program": "VASP 6.6.1", "notes": ["In our tests this functional took one or more elements, which it isn't run on, to energies that seem too low by over 0.1 eV per atom. A compound could do the same."], "values": {"formation energy": -0.951}, "volume_above_measured_percent": 0.2, "magnetic_order": "none"}, {"method": "revTPSS", "program": "VASP 6.6.1", "notes": ["In our tests this functional took one or more elements, which it isn't run on, to energies that seem too low by over 0.1 eV per atom. A compound could do the same."], "values": {"formation energy": -0.956}, "volume_above_measured_percent": -0.1, "magnetic_order": "none"}, {"method": "r²SCAN", "program": "our DFT code", "values": {"formation energy": -0.928, "cohesive energy": 6.59}, "volume_above_measured_percent": 0.9, "magnetic_order": "none", "vCPU_hours": 0.15, "longest_run": "Our DFT code, r²SCAN single point (12 atoms, 288 k-points, spin-polarised, light settings): 25 s on 4 vCPUs (Intel Xeon)", "notes_on_the_results": {"notes": ["Its formation energy is from ω-Ti (space group P6/mmm, lower in r²SCAN than its usual form), Si (space group Fd-3m) and graphite (space group P6_3/mmc)."]}}, {"method": "r²SCAN", "program": "VASP 6.6.1", "values": {"formation energy": -0.928, "cohesive energy": 6.58}, "volume_above_measured_percent": 1.0, "magnetic_order": "none", "notes_on_the_results": {"notes": ["Its formation energy is from ω-Ti (space group P6/mmm, lower in r²SCAN than its usual form), Si (space group Fd-3m) and graphite (space group P6_3/mmc)."]}}, {"method": "r²SCAN+D3", "program": "our DFT code", "values": {"formation energy": -0.955}, "volume_above_measured_percent": -0.6, "magnetic_order": "none", "vCPU_hours": 0.15, "longest_run": "Our DFT code, r²SCAN+D3 single point (12 atoms, 288 k-points, spin-polarised, light settings): 26 s on 4 vCPUs (AMD EPYC)"}, {"method": "r²SCAN+D4", "program": "our DFT code", "values": {"formation energy": -0.955}, "volume_above_measured_percent": 0.2, "magnetic_order": "none", "vCPU_hours": 0.2, "longest_run": "Our DFT code, r²SCAN+D4 single point (12 atoms, 288 k-points, spin-polarised, light settings): 26 s on 4 vCPUs (AMD EPYC)"}, {"method": "r²SCAN+rVV10", "program": "our DFT code", "values": {"formation energy": -0.955, "cohesive energy": 6.79}, "volume_above_measured_percent": 0.4, "magnetic_order": "none", "vCPU_hours": 0.25, "longest_run": "Our DFT code, r²SCAN+rVV10 single point (12 atoms, 128 k-points, spin-polarised): 33 s on 4 vCPUs (AMD EPYC)", "notes_on_the_results": {"notes": ["Its formation energy is from ω-Ti (space group P6/mmm, lower in r²SCAN+rVV10 than its usual form), Si (space group Fd-3m) and graphite (space group P6_3/mmc)."]}}, {"method": "SCAN", "program": "VASP 6.6.1", "values": {"formation energy": -0.927}, "volume_above_measured_percent": 0.3, "magnetic_order": "none", "notes_on_the_results": {"notes": ["Its formation energy is from ω-Ti (space group P6/mmm, ferrimagnetic in SCAN, unlike the real metal; SCAN puts this form 27 meV per atom lower than hcp Ti), Si (space group Fd-3m) and graphite (space group P6_3/mmc)."]}}], "hybrid functionals": [{"method": "HSE06", "program": "our DFT code", "values": {"formation energy": -0.945}, "volume_above_measured_percent": -0.7, "magnetic_order": "none", "vCPU_hours": 1.9, "longest_run": "Our DFT code, HSE06 single point (12 atoms, 128 k-points, spin-polarised): 3.0 min on 16 vCPUs (Intel Xeon)", "notes_on_the_results": {"notes": ["Its formation energy is from ω-Ti (space group P6/mmm, ferrimagnetic in the lowest state that our search found in HSE06, unlike the real metal; HSE06 puts this form 38 meV per atom lower than hcp Ti), Si (space group Fd-3m) and graphite (space group P6_3/mmc)."]}}, {"method": "HSE06+D3", "program": "our DFT code", "values": {"formation energy": -1.022}, "volume_above_measured_percent": -4.7, "magnetic_order": "none", "vCPU_hours": 2.6, "longest_run": "Our DFT code, HSE06+D3 single point (12 atoms, 128 k-points, spin-polarised): 4.2 min on 16 vCPUs (Intel Xeon)", "notes_on_the_results": {"notes": ["Its formation energy is from ω-Ti (space group P6/mmm, ferrimagnetic in the lowest state that our search found in HSE06+D3, unlike the real metal; HSE06+D3 puts this form 37 meV per atom lower than hcp Ti), Si (space group Fd-3m) and graphite (space group P6_3/mmc)."]}}, {"method": "HSEsol", "program": "our DFT code", "values": {"formation energy": -1.004}, "volume_above_measured_percent": -2.5, "magnetic_order": "none", "vCPU_hours": 1.9, "longest_run": "Our DFT code, HSEsol relaxation (12 atoms, 128 k-points, 6 steps): 3.3 min on 16 vCPUs (Intel Xeon)", "notes_on_the_results": {"notes": ["Its formation energy is from ω-Ti (space group P6/mmm, ferrimagnetic in the lowest state that our search found in HSEsol, unlike the real metal; HSEsol puts this form 27 meV per atom lower than hcp Ti), Si (space group Fd-3m) and graphite (space group P6_3/mmc)."]}}, {"method": "r²SCAN0", "program": "our DFT code", "values": {"formation energy": -0.963}, "volume_above_measured_percent": -1.2, "magnetic_order": "ferromagnetic, too faint to trust", "vCPU_hours": 3.3, "longest_run": "Our DFT code, r²SCAN0 relaxation (12 atoms, 128 k-points, spin-polarised, 6 steps): 4.6 min on 16 vCPUs (AMD EPYC)", "notes_on_the_results": {"notes": ["Its formation energy is from ω-Ti (space group P6/mmm, ferrimagnetic in the lowest state that our search found in r²SCAN0, unlike the real metal; r²SCAN0 puts this form 99 meV per atom lower than hcp Ti), Si (space group Fd-3m) and graphite (space group P6_3/mmc)."]}}]}, "without_a_value": [{"methods": ["AM05 in VASP"], "why": "It ran, and gave no value of this that we count. Its report says: Elemental C couldn't be calculated in AM05, so there is no formation energy."}]}